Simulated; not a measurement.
{"formula": "Ag4GaSn", "space_group": "Imma", "property": "plasma frequency and Fermi velocity", "method": {"name": "r²SCAN", "program": "The DFT code and BoltzTraP2 26.3.1", "known_error": "In our tests on 28 metals, its plasma frequencies missed the measured ones by 13% in the median and were mostly too high, most of all in the magnets Fe and FeSn, at 1.7 and 2.6 times the measured."}, "notes": ["BoltzTraP2 interpolated the bands from 8410 irreducible k-points. The sums over the Fermi surface are at 300 K, without spin–orbit coupling. The plasma frequency is Drude's, unscreened. All electrons are taken to have one mean free path λ, which isn't calculated. Correlations that make electrons heavier are left out.", "The remaining notes are on the crystal's structure and ground state.", "r²SCAN puts grey tin, the reference for Sn, about 0.1 eV per atom too far below white tin, the metal (against the real difference in Mehl et al., arXiv:2010.07168). So a metal's formation energy can be about 0.1 eV too high for each Sn atom, as our fit to measured intermetallics also finds, with a wide scatter. That changes its energy above the hull only where elemental Sn is a competing phase."], "values": {"plasma_frequency_eV": 5.38, "rms_fermi_velocity_1e5_m_per_s": 8.34, "resistivity_times_mean_free_path_1e-16_ohm_m2": 15.5, "lowest_plasma_frequency_eV": 4.46, "highest_plasma_frequency_eV": 6.62, "resistivity_times_mean_free_path_along_best_axis_1e-16_ohm_m2": 11.1, "resistivity_times_mean_free_path_along_worst_axis_1e-16_ohm_m2": 21.7}, "structure": {"cell": {"a": 4.717, "b": 17.423, "c": 5.474}, "sites": [["Ag", "8h", 0, 0.0801, 0.4171], ["Ag", "8h", 0, 0.1554, 0.9084], ["Ga", "4a", 0, 0, 0], ["Sn", "4e", 0, 0.25, 0.454]], "relaxed_in": "r²SCAN", "starting_structure": "a calculated one from the Alexandria database"}, "ground_state": {"method": "r²SCAN", "program": "dft", "energy_above_hull_meV_per_atom": 63, "magnetic_order": "none"}, "notes_on_the_results": {"notes": ["The plasma frequency is 6.62 eV along a, 4.82 along c and 4.46 along b, with a root mean square of 5.38. On their own k-mesh, these sums have 0.30 states per eV and atom at the Fermi level.", "The resistivity times λ is 11.1 × 10⁻¹⁶ Ω m² along a, 17.5 along c and 21.7 along b, with a harmonic mean of 15.5."]}, "run_times": {"this_property": ["r²SCAN single point with band energies, 25 runs (12 atoms, 240 k-points): from 9 s (bands at 73 k-points) to 73 s (bands at 564 k-points) on 16 vCPUs, summing to 14 min.", "BoltzTraP2, band interpolation and Boltzmann transport, 5 runs (12 atoms, 7 bands): from 12 s (73 irreducible k-points) to 54 s (2,800 irreducible k-points) on 4 vCPUs (Intel Xeon), summing to 1.9 min.", "BoltzTraP2, band interpolation and Boltzmann transport (12 atoms, 7 bands, 8,410 irreducible k-points): 5.3 min on 32 vCPUs (AMD EPYC).", "Together these used 6.6 vCPU-hours."]}}